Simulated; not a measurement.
{"formula": "Ir2MoGa", "space_group": "P4/mmm", "property": "optical response and colour of a metal", "method": {"name": "r²SCAN", "program": "dft", "known_error": "In our tests on 21 metals, its reflectance near 633 nm missed the measured one by 4 percentage points in the median, but by 19 to 28 in copper, TiN and AuAl₂, and in an earlier test by 38 in VN."}, "notes": ["The spectrum is that of independent particles, without local fields or spin–orbit coupling. The free electrons' damping isn't calculated, but taken as 0.1 eV. The transitions between bands are smeared by 0.1 eV, and their lifetimes, which would smooth peaks and dips, are left out.", "A reflectance is a flat surface's at normal incidence, and the colour is that of its mirror reflection in daylight. They and ε are means over polarisations. The film is free-standing and has that mean ε, and the sunlight is AM1.5G. The sphere is far smaller than the wavelength, and a value for a range is a mean over photon energy. The dip is the lowest clear local minimum from 390 to 750 nm, and its place is only rough.", "The lowest plasmon is taken as the first energy at which ε₁ rises through zero with an ε₂ under 2, or under 5 if that zero is sharp."], "values": {"unscreened_plasma_energy_of_free_electrons_eV": 6.0, "least_unscreened_plasma_energy_over_polarisations_eV": 5.92, "polarisation_of_plasmon_and_onset": "none, as they are those of the mean ε", "lowest_plasmon_eV": null, "interband_onset_eV": null, "reflectance_percent": {"450 nm": 54, "550 nm": 64, "633 nm": 63, "650 nm": 61}, "permittivity_at_633_nm": {"ε1": 6.5, "ε2": 42}, "dip_in_reflectance": {"wavelength_nm": 390, "reflectance_percent": 52}, "interband_ε2": {"0.5 eV": 28, "0.75 eV": 21, "1 eV": 28, "1.25 eV": 30, "1.5 eV": 30, "2 eV": 41, "3 eV": 20, "5 eV": 11}, "colour_CIELAB": {"L*": 83, "a*": -2, "b*": 7, "C*": 7}, "sunlight_absorbed_by_an_opaque_piece_percent": 39, "daylight_through_a_10_nm_film_percent": 13, "width_of_hyperbolic_range_eV": 0.0, "absorption_of_a_small_sphere_in_water_um2_per_um3": {"400 to 700 nm": 10, "700 to 1350 nm": 4.1}, "mean_interband_ε2_from_800_to_2500_nm": 27}, "structure": {"cell": {"a": 2.832, "c": 7.121}, "sites": [["Ir", "2g", 0, 0, 0.2616], ["Mo", "1c", 0.5, 0.5, 0], ["Ga", "1d", 0.5, 0.5, 0.5]], "relaxed_in": "r²SCAN", "starting_structure": "a calculated one from the Alexandria database"}, "ground_state": {"method": "r²SCAN", "program": "dft", "energy_above_hull_meV_per_atom": 5, "magnetic_order": "none"}, "notes_on_the_results": {"notes": ["The free electrons' plasma energy is 6.00 eV (5.9 across c and 6.1 along c). The mean ε₁ first rises through zero at 0.97 eV, but with an ε₂ of 31 that is too damped to count as a plasmon. The mean ε has no plasmon up to 24 eV.", "Up to 8 eV, the mean ε₂ of the transitions between bands has a local peak of 41 at 2.0 eV. It is already over 1 at 0.3 eV, the lowest energy that is looked at, so no onset is given.", "At 633 nm, by axis, ε is 10 + 37i across c and −1.4 + 51i along c. Depending on the polarisation, it reflects 60% across c and 68% along c, a contrast of 8 points.", "The absorption of a small sphere of it in water has no strong, clear peak between 0.5 and 5 eV, but rises to 47 μm² per μm³ by 5 eV. The sphere's plasmon needs ε₁ near −3.5 and a small ε₂.", "From 3.63 eV to 3.97 eV, ε₁ is negative for one polarisation and positive for another, and that is the widest of several such stretches. But to count as hyperbolic it has to be larger in size than ε₂ in both, and no such range is 0.05 eV wide. Within that stretch it comes nearest at 3.84 eV, where ε is −4.5 + 21i across c and 1.5 + 20i along c."]}, "run_times": {"this_property": ["r²SCAN single point with independent-particle optics (4 atoms, 968 k-points, 484-point k-mesh for the optics, 66 bands, k·p interpolation between the k-points): 38 s on 4 vCPUs (AMD EPYC)."]}}